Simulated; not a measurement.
{"formula": "Ba2Au2BiSb", "space_group": "P-6m2", "property": "Mössbauer parameters", "of": {"nucleus": "121Sb"}, "method": {"name": "r²SCAN+rVV10", "program": "dft", "known_error": "These runs use's own PAW data, which differ from the ground state's."}, "notes": ["The parameters are for atoms at rest. Velocities are for the γ ray of 37.13 keV. The coupling is eQVzz, for the ground level's tabulated quadrupole moment Q of −543 mb (Stone, IAEA, INDC(NDS)-0833, 2021).", "Spin–orbit coupling is left out, which can move the gradients at and beside Au, Bi and Sb. In our tests it moved some heavy elements' by next to nothing, and Bi's in Bi₂Se₃ by over half."], "caution": "The crystal's structure or ground state is in some doubt; see the notes after the results.", "values": {"sites": {"Sb": {"isomer_shift_mm_per_s": 0.87, "quadrupole_coupling_mm_per_s": 12.67, "Vzz_1e21_V_per_m2": -28.9, "asymmetry": 0, "Vzz_axis": "along c"}}}, "structure": {"cell": {"a": 4.844, "c": 9.289}, "sites": [["Ba", "2g", 0, 0, 0.2462], ["Au", "1c", "1/3", "2/3", 0], ["Au", "1f", "2/3", "1/3", 0.5], ["Bi", "1d", "1/3", "2/3", 0.5], ["Sb", "1e", "2/3", "1/3", 0]], "relaxed_in": "r²SCAN+rVV10", "starting_structure": "a calculated one from the Open Quantum Materials Database"}, "ground_state": {"method": "r²SCAN+rVV10", "program": "dft", "energy_above_hull_meV_per_atom": 5, "magnetic_order": "none"}, "notes_on_the_results": {"notes": ["By Löwdin's projections in the DFT code, Sb's valence shell holds 1.59 s and 3.89 p electrons, of which the p orbital along the axis of Vzz holds 1.46 electrons, and the two across it 1.21 each on average. These counts move charge from anions to cations, so they compare only between sites with like neighbours, and to about 0.03 electron. In our tests such counts followed large changes of a gradient, but not always those of about 10%. In a few test crystals an s electron was worth about −19 mm/s of shift, and a p electron +1.", "The isomer shift is against InSb, from the density at the nucleus by a straight line that is fitted to the measured shifts of 16 sites. How well it ranks similar crystals hasn't been tested.", "The remaining notes are on the crystal's structure and ground state.", "The ground state's bands, in r²SCAN+rVV10, touch or overlap only slightly, and that functional can close a real gap."]}, "run_times": {"this_property": ["r²SCAN+rVV10 single point with electric field gradients (6 atoms, 2,601 k-points): 90 s on 4 vCPUs (Intel Xeon).", "r²SCAN+rVV10 single point with electric field gradients on a coarser k-mesh as a check (6 atoms, 1,183 k-points): 46 s on 4 vCPUs (Intel Xeon).", "r²SCAN+rVV10 single point (6 atoms, 256 k-points): 20 s on 4 vCPUs (AMD EPYC).", "Together these used 10 vCPU-minutes."]}}